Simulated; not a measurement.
{"formula": "Cs2CrO4", "space_group": "Pnma", "property": "relaxed structure and ground state", "method": {"name": "r²SCAN", "program": "ABINIT 10.8.3", "in_general": "The crystal is relaxed with density functional theory in ABINIT, a plane-wave PAW code, using r²SCAN, a meta-GGA functional, with spin. DFT starts from a learned potential's guess (PET-MAD or PET-OMat) where that lies near the starting structure, and from the starting structure too where the guess goes far. A few collinear magnetic orders are tried wherever a moment survives, and the relaxation keeps the starting symmetry unless such an order lowers it. All this is at 0 K, for perfectly ordered crystals, without zero-point energy, spin–orbit coupling, a Hubbard U or long-range dispersion forces. ABINIT's PAW files are the JTH set, which was made with PBE.", "caveats": ["With this program's PAW files, the formation energies of some oxides, nitrides and fluorides lay 0.04 to 0.07 eV per atom from another program's in tests."]}, "values": {"volume_Å3_per_atom": 21.4, "density_g_per_cm3": 4.23, "formation_energy_eV_per_atom": -2.151, "band_gap_eV": 3.46, "least_direct_gap_eV": 3.47, "magnetic_order": "none"}, "structure": {"cell": {"a": 8.471, "b": 6.309, "c": 11.211}, "sites": [["Cs", "4c", 0.015, 0.25, 0.1942], ["Cs", "4c", 0.3323, 0.25, 0.91], ["Cr", "4c", 0.2636, 0.25, 0.5805], ["O", "4c", 0.206, 0.25, 0.4402], ["O", "4c", 0.4569, 0.25, 0.5875], ["O", "8d", 0.1942, 0.0368, 0.6465]], "relaxed_in": "r²SCAN", "starting_structure": "a measured one from the Crystallography Open Database", "before_relaxation": {"space_group": "Pnma", "cell": {"a": 8.363, "b": 6.226, "c": 11.135}, "sites": [["Cs", "4c", 0.019, 0.25, 0.2], ["Cs", "4c", 0.322, 0.25, 0.917], ["Cr", "4c", 0.242, 0.25, 0.583], ["O", "4c", 0.178, 0.25, 0.447], ["O", "4c", 0.433, 0.25, 0.583], ["O", "8d", 0.178, 0.039, 0.65]]}}, "measured": ["Measured at an unlisted temperature: a = 8.363 Å, b = 6.226 Å and c = 11.135 Å (Miller, Zeitschrift für Kristallographie, 1938; COD 1010443). Cells that old were often given in kX units, and so may be 0.2% too short. The relaxed volume is 3.3% larger. In the measured cell, the relaxed fractional coordinates put every atom within 0.25 Å of its measured place."], "notes_on_the_results": {"notes": ["Relaxed Cs₂CrO₄: space group Pnma, 28 atoms in the primitive cell, 21.40 Å³ per atom, 4.23 g/cm³", "Neighbours: Cs1 has 9 O at 3.02 to 3.38 Å. Cs2 has 11 O at 3.18 to 3.77 Å and 4 Cr (1 at 3.66, 1 at 3.74 and 2 at 3.78 Å) [2 more O at 4.46 Å]. Cr has 4 O (3 at 1.64 and 1 at 1.65 Å) [CrO₄ tetrahedron]. O1 has 1 Cr at 1.65 Å and 5 Cs (4 at 3.02 to 3.20 and 1 at 3.58 Å). O2 has 1 Cr at 1.64 Å and 5 Cs at 3.18 to 3.77 Å. O3 has 1 Cr at 1.64 Å and 5 Cs at 3.10 to 3.45 Å.", "DFT ends in this structure both from the starting structure and from a learned potential's guess.", "Formation energy: −2.151 eV per atom, from bcc Cs (space group Im-3m), antiferromagnetic bcc Cr (space group Im-3m) and O₂ molecules.", "Magnetism: no moments survive from a start with parallel spins.", "Band gap (r²SCAN): 3.46 eV, indirect, from a point near k = (0, 0.3, 0) to Γ. At their nearest, the two edges' k-points lie 0.30 Å⁻¹ apart. The least direct gap is 3.47 eV, at Γ. Here k is in the reciprocal axes of the conventional cell."]}, "run_times": {"this_calculation": ["The learned potential PET-OMat, first guess at the structure, which DFT may not use (28 atoms): 9 s on 4 vCPUs (AMD EPYC).", "ABINIT, r²SCAN single point, 3 runs (28 atoms): from 14 min (36 k-points) to 18 min (12 k-points, spin-polarised, light settings) on 16 vCPUs (AMD EPYC), summing to 46 min.", "The learned potential PET-OMat, finite-difference Hessian to precondition DFT's relaxation, 2 runs (28 atoms): 11 to 13 s each on 4 vCPUs (AMD EPYC).", "ABINIT, r²SCAN relaxation, 2 runs (28 atoms): 43 min (12 k-points, 3 steps) and 54 min (8 k-points, 5 steps) on 16 vCPUs (AMD EPYC).", "ABINIT, r²SCAN single point with band energies (28 atoms, 16 k-points, bands at 81 k-points): 38 min on 16 vCPUs (AMD EPYC).", "Together these used 49 vCPU-hours."]}}